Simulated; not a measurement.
{"formula": "CuBSe2", "space_group": "I-42d", "property": "doping limits", "method": {"name": "r²SCAN supercells of the charged native defects, at one k-point, corrected for their size, and set against HSE06's band edges", "program": "VASP 6.6.1, with our DFT code for the band edges and the permittivity, and pydefect 0.10.1 for the correction", "known_error": "Where two crystals' limits differed by 0.75 eV or more, the one with the lower value had reached the higher measured carrier density in 26 of 26 p-type pairs, mostly against three oxides, and 36 of 47 n-type ones, and in wide gaps the limits can be too hopeful by 0.7 eV or more."}, "notes": ["The limits are from vacancies of Cu, B and Se; interstitial Cu, B and Se; the antisites Se on Cu, Se on B, Cu on Se, B on Se and B on Cu. Net charges are in brackets, with any spin. With its electrons paired, each is taken at its usual charges, or, if it has none, at growing charges of both signs, up to one that is too great for it, and beyond 4 only as far as its ions' full charges lead. Unpaired electrons are tried where one of those states has a level for them. A listed state needn't be the defect's stable one anywhere in the gap, and at a high charge may include carriers that the host traps beside it. The supercell has 48 atoms, and its images lie 9.7 Å apart. There, at one mean-value k-point, away from Γ, VASP relaxed 49 defect structures with PBEsol, and then, with r²SCAN, each defect's best at each charge that it held. A relaxation stops, often at its first step in the second functional, once it is predicted to gain under 4 meV more in the first or 8 meV in the second, and that gain is counted. One that runs out of steps may have up to 50 meV left. The size correction (after Kumagai and Oba) uses a static permittivity of 9.9.", "A limit is the Fermi level at which the first of these native defects costs nothing, and says nothing of whether a dopant dissolves or is shallow.", "The remaining notes are on the crystal's structure and ground state.", "r²SCAN puts Cu's and Ag's filled d levels too high, so such a compound's gap is typically 0.6 to 1.1 eV too narrow, and can close."], "values": {"host_band_gap_eV": 2.39, "p_type_limit_above_valence_band_eV": -1.05, "n_type_limit_below_conduction_band_eV": 1.87, "growth_for_these_limits": "the best for each doping"}, "structure": {"cell": {"a": 5.287, "c": 9.67}, "sites": [["Cu", "4a", 0, 0, 0], ["B", "4b", 0, 0, 0.5], ["Se", "8d", 0.2963, 0.25, 0.125]], "relaxed_in": "r²SCAN", "starting_structure": "a calculated one from the Materials Project"}, "ground_state": {"method": "r²SCAN", "program": "our DFT code", "energy_above_hull_meV_per_atom": 42, "magnetic_order": "none"}, "notes_on_the_results": {"notes": ["Aligned by the mean electrostatic potential, HSE06's valence-band top lies 0.58 eV below r²SCAN's, and its conduction-band bottom 0.10 eV above r²SCAN's, whose gap is 1.72 eV with the supercell's settings. The chemical potentials are bounded by the crystal's competing phases, calculated in our DFT code with r²SCAN at 0 K. Any lower form of its own formula is ignored. These energies put the crystal 42 meV per atom above its competing phases of other formulas, so it is taken as level with them, which narrows the chemical potentials' range or fixes them.", "p-type limit: −1.05 eV, counted from the valence-band top into the gap, and so inside the band. Only with the Fermi level there would B on Cu (2+) cost nothing. This is with chemical potentials, counted from the elements at 0 K, of −0.33 eV for Cu, −0.37 eV for B and −0.11 eV for Se, in equilibrium with solid BSe from our own calculations, solid Cu₃BSe₄ from Alexandria and solid BSe₂ from the Materials Project. The limit depends on how stable solid Cu₃BSe₄ really is, for which only a predicted structure was used.", "In that growth, with the Fermi level at the valence-band top, the formation energies, in the order in which the donors would pin it, are 2.10 eV for B on Cu (2+), 2.28 eV for the Se vacancy (2+), 3.77 eV for Se on B (3+), 2.56 eV for Se on Cu (2+, spin 1/2), 2.84 eV for Se on B (2+, spin 1/2), 5.07 eV for interstitial B (3+), 1.76 eV for interstitial Cu (+), 3.91 eV for interstitial B (2+, spin 1/2), 2.29 eV for Se on B (+), 2.49 eV for Cu on Se (+), 2.50 eV for Se on Cu (+), 3.04 eV for B on Cu (+, spin 1/2), 3.14 eV for the Se vacancy (+, spin 1/2), 3.87 eV for B on Se (+) and 4.53 eV for interstitial B (+). Where a defect costs more at a greater charge, by these energies it never takes that charge with the Fermi level in the gap. B on Cu (2+) has 4 Se at 2.18 Å, where Cu had 4 Se at 2.38 Å.", "n-type limit: 1.87 eV, counted from the conduction-band bottom into the gap. With the Fermi level there, the Cu vacancy (−) costs nothing. This is with chemical potentials, counted from the elements at 0 K, of −0.13 eV for Cu, −0.16 eV for B and −0.31 eV for Se, in equilibrium with solid BSe from our own calculations, solid Cu₃BSe₄ from Alexandria and solid B₇Se₃ from our own calculations. The limit depends on how stable solid Cu₃BSe₄ and solid B₇Se₃ really are, for which only a predicted structure was used.", "In that growth, with the Fermi level at the conduction-band bottom, the formation energies, in the order in which the acceptors would pin it, are −1.87 eV for the Cu vacancy (−), −2.55 eV for the B vacancy (2−, spin 1/2), −3.43 eV for the B vacancy (3−), −0.56 eV for B on Se (3−), −0.01 eV for the Se vacancy (2−), 0.06 eV for B on Se (2−, spin 1/2), 1.35 eV for Cu on Se (3−), 1.21 eV for Cu on Se (2−, spin 1/2), 0.79 eV for B on Se (−), 0.79 eV for the Se vacancy (−, spin 1/2), 1.42 eV for Cu on Se (−), 3.08 eV for interstitial Se (2−) and 3.85 eV for interstitial Se (−, spin 1/2). Where a defect costs more at a greater charge, by these energies it never takes that charge with the Fermi level in the gap. Around the Cu vacancy (−), its 4 nearest Se (at first 2.38 Å away) move about 0.1 Å inwards.", "Se on Cu (3+), Cu on Se (3+), Cu on Se (2+), B on Se (3+) and B on Se (2+) are left out, since each doesn't hold that charge here, and takes electrons from the valence band or from distant atoms. Whether a defect holds a charge was tested only in PBEsol or r²SCAN, so a state that is left out might be held with the Fermi level between r²SCAN's band edge and HSE06's. The p-type limit lies beyond r²SCAN's own band edge, so such a state could pin the Fermi level sooner. A hole or an electron in a wide orbital that is made of a band's own states is taken to move with that band's edge from r²SCAN to HSE06. The formation energies above include that change, which is 1.15 eV for interstitial B (3+), 0.58 eV for interstitial B (2+, spin 1/2), 1.15 eV for Se on B (3+), 0.58 eV for Se on B (2+, spin 1/2) and 1.15 eV for B on Se (+). Far inside a band, a charge state that wasn't calculated can form first. So may one that the defect doesn't hold at the band's edge. Such a limit can therefore be too hopeful, by up to about 1 eV."]}, "run_times": {"this_property": ["Our DFT code, r²SCAN single point (8 atoms, 75 k-points): 4 s on 4 vCPUs (AMD EPYC).", "Our DFT code, HSE06 single point with band energies (8 atoms, 75 k-points, bands at 2 k-points): 17 s on 16 vCPUs (AMD EPYC).", "Our DFT code, r²SCAN single point with band energies (8 atoms, 147 k-points, bands at 4 k-points): 13 s on 4 vCPUs (AMD EPYC).", "Our DFT code, r²SCAN DFPT Γ-point phonons, permittivity and Born charges with their ground state (8 atoms, 5×5×5 k-mesh, 5×5×5 k-mesh for the density and further k-points of its own for the field's response): 31 s on 16 vCPUs (Intel Xeon).", "pydefect, finite-size charge corrections, 77 runs: 2 to 3 s each on 4 vCPUs, summing to 2.7 min.", "Its runs, timed or not, include those on the perfect crystal, and any on an element, but not those behind its hull of competing phases."]}}